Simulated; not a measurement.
{"formula": "In3AlSb4", "space_group": "I-42m", "property": "surface energy and band edges", "of": {"face": "(0 0 1)", "termination": "half a plane of In, with 2 Sb at 1.66 Å beneath it as cut"}, "method": {"name": "r²SCAN+rVV10 on a slab, with HSE06 for the band edges that are marked so", "program": "dft", "known_error": "In our tests on ten faces, ionisation energies were on average 0.4 eV off in HSE06 and 0.8 in r²SCAN, and up to 1.1 and 1.7 too low (MgO), and seven faces' affinities 0.3 and 0.4 eV off on average, and up to 0.9 and 1.2; the surface energy is untested."}, "notes": ["The cut leaves half of one plane on each side, and a face that ends in a whole plane can have very different values.", "The cut breaks 9.7 In–Sb (2.81 Å) bonds per nm², for the two new faces together.", "The slab is bare and stoichiometric. A learned potential (PET-OMat) chose its cut and starting positions, from which r²SCAN+rVV10 relaxed it, with its middle held. A reconstruction may have been missed.", "The remaining notes are on the crystal's structure and ground state.", "Without spin–orbit coupling, a narrow gap in r²SCAN+rVV10 of a compound of Sb, Te, Hg or Tl can be too wide as well as too narrow.", "With spin–orbit coupling a gap in r²SCAN+rVV10 is usually too narrow, so it needn't be nearer the real one than the gap without."], "caution": "Some of these results are doubtful; see the notes after them.", "values": {"surface_energy_J_per_m2": 0.72, "ionisation_energy_eV": 4.57, "electron_affinity_eV": 3.98, "ionisation_energy_hse06_eV": 4.67, "electron_affinity_hse06_eV": 3.83, "gap_at_face_eV": 0.59, "tensile_surface_stress_averaged_over_directions_N_per_m": 0.5, "outer_atoms_move_out_from_slab_middle_A": {"In": -1.4}}, "structure": {"cell": {"a": 6.425, "c": 12.845}, "sites": [["In", "2a", 0, 0, 0], ["In", "4d", 0, 0.5, 0.25], ["Al", "2b", 0, 0, 0.5], ["Sb", "8i", 0.2395, 0.2395, 0.3792]], "relaxed_in": "r²SCAN+rVV10", "starting_structure": "a guess, made by putting other elements into another crystal's structure, and relaxing or resizing it with learned potentials", "slab": {"atoms": 24, "thickness_A": 19.3, "surface_cell": {"a": 6.42, "b": 6.42, "gamma": 90.0}}}, "ground_state": {"method": "r²SCAN+rVV10", "program": "dft", "energy_above_hull_meV_per_atom": 1, "magnetic_order": "none"}, "notes_on_the_results": {"notes": ["Relaxing moves In atoms by up to 1.4 Å, so the values are of a face that has rearranged, and may no longer end as it was cut.", "The values leave out spin–orbit coupling, which takes the crystal's gap from 0.59 to 0.37 eV, and can move both band edges."]}, "run_times": {"this_property": ["The learned potential PET-OMat, first guess at the structure, which DFT may not use (8 atoms): 9 s on 4 vCPUs (AMD EPYC).", "The learned potential PET-OMat, screening and relaxations of candidate slabs, 4 runs (at most 128 atoms): from 50 s (1 face) to 6.5 min (13 faces) on 16 vCPUs (AMD EPYC), summing to 9.5 min.", "r²SCAN+rVV10 single point, 20 runs: from 16 s (24 atoms, 9 k-points, cell with vacuum) to 5.1 min (64 atoms, 36 k-points, cell with vacuum) on 16 vCPUs (AMD EPYC), summing to 24 min.", "r²SCAN+rVV10 single point, 6 runs: from 15 s (16 atoms, 9 k-points, cell with vacuum) to 42 s (16 atoms, 60 k-points) on 4 vCPUs (AMD EPYC), summing to 2.5 min.", "r²SCAN+rVV10 relaxation in a fixed cell, 11 runs (cell with vacuum): from 17 s (16 atoms, 16 k-points, 4 steps) to 2.8 min (64 atoms, 8 k-points, 7 steps) on 16 vCPUs (AMD EPYC), summing to 15 min.", "r²SCAN+rVV10 single point with band energies, 4 runs (cell with vacuum): from 29 s (24 atoms, 25 k-points, bands at 16 k-points) to 3.6 min (64 atoms, 10 k-points, bands at 17 k-points) on 16 vCPUs (AMD EPYC), summing to 8.1 min.", "r²SCAN+rVV10 single point with band energies (8 atoms, 75 k-points, bands at 1 k-point): 9 s on 4 vCPUs (AMD EPYC).", "HSE06 single point with band energies (8 atoms, 75 k-points, bands at 1 k-point): 34 s on 16 vCPUs (AMD EPYC).", "HSE06 single point, 3 runs (cell with vacuum): from 3.0 min (16 atoms, 9 k-points) to 17 min (24 atoms, 12 k-points) on 16 vCPUs (AMD EPYC), summing to 30 min.", "HSE06 single point, 2 runs (48 atoms, 6 k-points, cell with vacuum): 43 min to 2.6 h each on 32 vCPUs (AMD EPYC).", "Together these used 128 vCPU-hours.", "These runs were for 5 cuts of its faces together."]}}